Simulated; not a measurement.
{"formula": "LaRhGeO", "space_group": "P4/nmm", "property": "relaxed structure and formation energy", "method": {"name": "r²SCAN", "program": "dft", "known_error": "On compounds other than oxides and halides in our tests, it missed measured formation enthalpies by 0.06 eV per atom and volumes by 1.6% on average. Its competing phases and elements may have used any of our builds. Put on one zero, their energies agreed within 0.13 meV per atom in nine of ten, but about one magnetic run in fifty ended in another state."}, "notes": ["A learned potential took the relaxation's first steps, and DFT finished it. No distortion of lower symmetry was looked for, except any that an order of spins or orbitals brings, so the crystal may be unstable against one.", "The hull is built from a list of measured and predicted phases of these elements, in the same method. Most of those were relaxed by a learned potential and then loosely by DFT, which in a few left the potential's cell as it was.", "In our tests the cohesive energies of 22 transition metals missed by 0.4 eV per atom on average, and a compound carries its elements' errors in proportion.", "The states at the Fermi level are averaged over about 0.1 eV.", "The formation energy is relative to double hcp La, fcc Rh, diamond Ge and O₂ molecules.", "Our list of phases has no other structure of this formula, so none was compared."], "values": {"formation_energy_eV_per_atom": -2.077, "energy_above_hull_meV_per_atom": 0, "cohesive_energy_eV_per_atom": 6.1, "band_gap_eV": 0.0, "states_at_fermi_level_per_eV_per_atom": 0.26, "unenhanced_sommerfeld_coefficient_mJ_per_K2_per_mol_of_atoms": 0.6, "density_g_per_cm3": 7.41, "volume_Å3_per_atom": 18.51, "magnetic_order": "none", "dimensions_of_bonding": 3, "is_polar": false, "nearest_neighbours_Å": {"La–O": 2.38, "Rh–Ge": 2.43}, "neighbours": {"La": "4 O at 2.38 Å, 4 Ge at 3.47 Å, 4 La at 3.77 Å and 4 Rh at 3.77 Å", "Rh": "4 Ge at 2.43 Å and 4 Rh at 2.92 Å", "Ge": "4 Rh at 2.43 Å and 4 La at 3.47 Å", "O": "4 La at 2.38 Å [OLa₄ tetrahedron, angles 105 to 120°]"}, "shortest_distances_of_other_pairs_Å": {"Ge–Ge": 3.89}, "lowest_mixture_of_other_formulas": [{"formula": "La2O3", "space_group": "P-3m1", "share_of_atoms": 0.417, "formation_energy_eV_per_atom": -3.683, "structure_is_from": "the Materials Project"}, {"formula": "LaRh2Ge2", "space_group": "I4/mmm", "share_of_atoms": 0.417, "formation_energy_eV_per_atom": -0.967, "structure_is_from": "the Materials Project"}, {"formula": "RhGe", "space_group": "Pnma", "share_of_atoms": 0.167, "formation_energy_eV_per_atom": -0.558, "structure_is_from": "the Materials Project"}], "energy_above_that_mixture_meV_per_atom": -47}, "structure": {"origin_choice": 2, "cell": {"a": 4.123, "c": 8.711}, "sites": [["La", "2c", 0.25, 0.25, 0.3628], ["Rh", "2a", 0.75, 0.25, 0], ["Ge", "2c", 0.25, 0.25, 0.8525], ["O", "2b", 0.75, 0.25, 0.5]], "relaxed_in": "r²SCAN", "before_relaxation": {"source": "a calculated one, made by putting other elements into a structure from the Materials Project or the Crystallography Open Database and relaxing it with the learned potential PET-OMat", "space_group": "P4/nmm", "origin_choice": 2, "cell": {"a": 4.142, "c": 8.692}, "sites": [["La", "2c", 0.25, 0.25, 0.3628], ["Rh", "2a", 0.75, 0.25, 0], ["Ge", "2c", 0.25, 0.25, 0.8488], ["O", "2b", 0.75, 0.25, 0.5]]}}, "notes_on_the_results": {"notes": ["Through its 4 O, La shares edges with 4 La, and corners with 4 La (La–O–La 120°). That count leaves out Rh and Ge.", "The relaxed crystal is itself among the listed phases, one from Alexandria.", "No lower state came from starting with parallel spins.", "Its electrons could fill whole bands, but these overlap the next by at least 1.05 eV."]}, "run_times": {"relaxation_and_ground_state": ["r²SCAN single point, 5 runs (8 atoms): from 10 s (216 k-points, light settings) to 17 s (576 k-points) on 4 vCPUs (AMD EPYC), summing to 68 s.", "r²SCAN relaxation (8 atoms, 294 k-points, 5 steps): 19 s on 4 vCPUs (AMD EPYC).", "r²SCAN single point with band energies (8 atoms, 294 k-points, bands at 160 k-points): 23 s on 4 vCPUs (AMD EPYC).", "Together these used 7.3 vCPU-minutes."]}}